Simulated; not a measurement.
{"formula": "KSr2TaO5", "space_group": "Immm", "property": "effective masses", "method": {"name": "r²SCAN without spin–orbit coupling or phonons, as the bare bands' conductivity masses, averaged over each edge's carriers at 300 K", "program": "The DFT code and BoltzTraP2 26.3.1", "known_error": "We have no test on bands as narrow as its holes', whose masses depend strongly on the functional, and whose real carriers often hop as small polarons, while in our tests the electrons' masses of 12 semiconductors were 8% off HSE06's."}, "notes": ["A carrier's mass is the harmonic mean over directions.", "The distance to the next band is the least at one k-point, among the states within 0.1 eV of the edge.", "Spin–orbit coupling on its heavy atoms can change the masses markedly.", "Coordinates of k are in the reciprocal axes of the conventional cell.", "The remaining notes are on the crystal's structure and ground state.", "In a wide-gap oxide of Ti, V, Nb, Ta, Mo or W, the gap in r²SCAN is typically 0 to 15% below the measured edge of absorption, by our tests."], "values": {"electron_mass_mₑ": 2.2, "electron_masses_by_direction_mₑ": {"along a": 1.8, "along c": 1.9, "along b": 3.4}, "electron_density_of_states_mass_mₑ": 2.7, "effective_density_of_conduction_states_at_300_K_per_cm3": 1.1e+20, "conduction_bottom_at": "Γ", "distance_to_the_next_conduction_band_eV": 0.0, "hole_mass_mₑ": 3.5, "hole_masses_by_direction_mₑ": {"along b": 1.4, "along c": 12, "along a": 17}, "hole_density_of_states_mass_mₑ": 7.3, "effective_density_of_valence_states_at_300_K_per_cm3": 5e+20, "valence_top_at": "near k = (0.17, 0, 1)", "distance_to_the_next_valence_band_eV": 0.18}, "structure": {"cell": {"a": 3.993, "b": 6.188, "c": 11.526}, "sites": [["K", "2a", 0, 0, 0], ["Sr", "4j", 0.5, 0, 0.2766], ["Ta", "2c", 0.5, 0.5, 0], ["O", "2d", 0.5, 0, 0.5], ["O", "8l", 0, 0.2179, 0.3721]], "relaxed_in": "r²SCAN", "starting_structure": "a calculated one from the Alexandria database"}, "ground_state": {"method": "r²SCAN", "program": "dft", "energy_above_hull_meV_per_atom": 4, "magnetic_order": "none"}, "run_times": {"this_property": ["r²SCAN single point with band energies, 3 runs (9 atoms, 72 k-points): from 4 s (bands at 1 k-point) to 19 s (bands at 77 k-points) on 4 vCPUs (Intel Xeon), summing to 29 s.", "r²SCAN single point with band energies, 4 runs (9 atoms, 72 k-points): from 4 s to 11 s (both of those: bands at 320 k-points) on 16 vCPUs, summing to 33 s.", "BoltzTraP2, band interpolation and Boltzmann transport (9 atoms, 5 bands, 597 irreducible k-points): 37 s on 4 vCPUs (AMD EPYC).", "Together these used 13 vCPU-minutes."]}}